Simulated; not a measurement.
{"formula": "V2Mo4Ge3C3", "space_group": "C2/c", "property": "electric field gradients and quadrupole couplings", "method": {"name": "r²SCAN", "program": "dft", "known_error": "In our tests on 74 crystals, 83 quadrupole couplings of various elements lay typically 10% from the measured ones, and within 25% four times in five, though small ones can be far off."}, "notes": ["The gradients are for atoms at rest. Vzz is the tensor's principal value of largest size. A coupling is the size of eQVzz/h, for the isotope's tabulated quadrupole moment Q (Stone, IAEA, INDC(NDS)-0833, 2021). A site's number counts its element's sites in the structure's order."], "caution": "Some of these results are doubtful; see the notes after them.", "values": {"sites": {"V": {"Vzz_1e21_V_per_m2": 0.73, "asymmetry": 0.13, "Vzz_axis": "at 85° to its shortest bond (to C)", "isotope": "51V", "quadrupole_coupling_size_MHz": 0.924, "highest_NQR_line_MHz": 0.198}, "Mo1": {"Vzz_1e21_V_per_m2": 1.86, "asymmetry": 0.6, "isotope": "95Mo", "quadrupole_coupling_size_MHz": 0.989, "highest_NQR_line_MHz": 0.279}, "Mo2": {"Vzz_1e21_V_per_m2": 1.84, "asymmetry": 0.54, "isotope": "95Mo", "quadrupole_coupling_size_MHz": 0.98, "highest_NQR_line_MHz": 0.28}, "Ge1": {"Vzz_1e21_V_per_m2": -14.7, "asymmetry": 0.19, "isotope": "73Ge", "quadrupole_coupling_size_MHz": 69.6, "highest_NQR_line_MHz": 11.6}, "Ge2": {"Vzz_1e21_V_per_m2": -14.8, "asymmetry": 0.18, "isotope": "73Ge", "quadrupole_coupling_size_MHz": 70.1, "highest_NQR_line_MHz": 11.6}, "C1": {"Vzz_1e21_V_per_m2": 0.31, "asymmetry": 0.88}, "C2": {"Vzz_1e21_V_per_m2": 0.32, "asymmetry": 0.37}}}, "structure": {"cell": {"a": 9.314, "b": 5.383, "c": 12.588, "beta": 104.25}, "sites": [["V", "8f", 0.0567, 0.0856, 0.9135], ["Mo", "8f", 0.1141, 0.4224, 0.0917], ["Mo", "8f", 0.2166, 0.4141, 0.4084], ["Ge", "4e", 0, 0.5992, 0.25], ["Ge", "8f", 0.1589, 0.0762, 0.2493], ["C", "4c", 0.25, 0.25, 0], ["C", "8f", 0.0793, 0.238, 0.5]], "relaxed_in": "r²SCAN", "starting_structure": "a calculated one from the Open Quantum Materials Database"}, "ground_state": {"method": "r²SCAN", "program": "dft", "energy_above_hull_meV_per_atom": 78, "magnetic_order": "none"}, "notes_on_the_results": {"notes": ["Among the atoms of V, Vzz lies along 2 different directions.", "By Löwdin's projections, V's d orbitals hold 3.92 electrons, and dxy + dx²−y² − (dxz + dyz)/2 − dz² is +0.01, with z along the axis of Vzz. These counts move charge from anions to cations, so they compare only between sites with like neighbours, and to about 0.03 electron. A positive imbalance makes Vzz more positive, but uneven p orbitals, which aren't counted, often outweigh it.", "At Mo1, Mo2, Ge1, Ge2, C1 and C2, a coarser mesh of k-points may change the gradient by up to a quarter, or by 0.04 × 10²¹ V/m² where it is small.", "Where the asymmetry is near 1, Vzz's sign and axis say little."]}, "run_times": {"this_property": ["r²SCAN single point with electric field gradients, 2 runs (24 atoms): 60 s (288 k-points) and 65 s (720 k-points) on 16 vCPUs (Intel Xeon).", "r²SCAN single point (24 atoms, 288 k-points): 63 s on 16 vCPUs (Intel Xeon).", "Together these used 50 vCPU-minutes."]}}